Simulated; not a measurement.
{"formula": "SrYSn6", "space_group": "P4/mmm", "property": "Bader charges", "method": {"name": "r²SCAN, with Bader's analysis of the density", "program": "our DFT code", "known_error": "In our tests on over 100 crystals, our DFT code's and VASP's mean charges of an element differed by 0.01 e in the median, and by about 0.3 e at most, in perchlorates, where our DFT code's match a calculation with all the electrons."}, "notes": ["Sites are numbered by element in the order of the structure's list, and are given only where an element's atoms differ by 0.05 e or more.", "A Bader charge is not an oxidation state: in a salt it's usually smaller, and in an alloy it also counts how the atoms share the space.", "Our own script averages the atoms' charges, and gives any maximum of the density on a bond between two like atoms of a non-metal or metalloid to those atoms.", "Electrons between the atoms, as in an electride, count as an atom's unless the density has a maximum there.", "The values leave out spin–orbit coupling.", "The remaining notes are on the crystal's structure and ground state.", "r²SCAN puts grey tin, the reference for Sn, about 0.1 eV per atom too far below white tin, the metal (against the real difference in Mehl et al., arXiv:2010.07168). So a metal's formation energy can be about 0.1 eV too high for each Sn atom, as our fit to measured intermetallics also finds, with a wide scatter. That changes its energy above the hull only where elemental Sn is a competing phase."], "values": {"mean_charges_e": {"Sr": 1.29, "Y": 1.56, "Sn": -0.47}, "charges_of_unlike_sites_e": {"Sn1": -0.43, "Sn2": -0.47, "Sn3": -0.49}, "mean_basin_volumes_Å3": {"Sr": 18.6, "Y": 17.4, "Sn": 30.1}}, "structure": {"cell": {"a": 4.788, "c": 9.436}, "sites": [["Sr", "1a", 0, 0, 0], ["Y", "1b", 0, 0, 0.5], ["Sn", "1c", 0.5, 0.5, 0], ["Sn", "1d", 0.5, 0.5, 0.5], ["Sn", "4i", 0, 0.5, 0.2574]], "relaxed_in": "r²SCAN", "starting_structure": "a calculated one from the Alexandria database"}, "ground_state": {"method": "r²SCAN", "program": "our DFT code", "energy_above_hull_meV_per_atom": 72, "magnetic_order": "none"}, "run_times": {"this_property": ["Our DFT code, r²SCAN single point with Bader charges (8 atoms, 432 k-points): 20 s on 4 vCPUs (AMD EPYC)."]}}